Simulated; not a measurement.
{"material": "amorphous Si₁O₁.₄₅N₀.₃₆ on GaN", "family": "amorphous insulators on GaN and silicon carbide", "design": {"channel": "GaN", "host": "Si", "guest": null, "share": 0.3, "nitrogen": 0.2}, "what": "one cell of amorphous Si₁O₁.₄₅N₀.₃₆", "formula": "N16O62Si43", "method": "Quenched from the melt with the learned potential PET-MAD, which also gave the vibrations, and relaxed with its cell in r²SCAN (our DFT code). The gap with vibrations is from one snapshot, so its difference from the gap at rest is noisy. A gap is at Γ. It passes over one filled level for every 20 anions, and up to as many empty ones that are spread over fewer than ten atoms. The optical permittivity is from r²SCAN in VASP.", "check_against_measurements": {"summary": "Barriers for holes were compared with 18 photoemission values from three groups, mostly of simple oxides on GaN. A change of insulator within one group's values was 0.63 eV off, against 1.03 eV for predicting no change, but among the metal oxides alone it was hardly better than predicting no change. Barriers for electrons failed the same check (1.6 eV off, no better than no change), and oxynitrides, the interface's own dipole and the other properties are unchecked.", "properties": {"barrier for holes": {"bar": "missed, with an error in a change of 0.63 eV, where 0.5 was allowed and predicting no change gives 1.03", "least_change_taken_as_resolved": "0.65 eV"}}, "failed": {"barrier for electrons": "an error in a change of 1.63 eV, against a bar of 0.50 and 1.60 for predicting no change"}}, "known_limit": "Against 12 measured cases on GaN and SiC, ten of this method's conduction edges were within about 0.8 eV, as often high as low. MgO's was about 3 eV too low, and that of an oxide of Al and Ti 1.5 eV too high. So a change in the barrier for electrons between insulators was no better than predicting none.", "caveats": ["By our own rule, a cell is partly crystallised if its cations' strongest Bragg peak is over half a perfect crystal's. Glassy ones have 0.15 to 0.4 of it, and some lie between.", "The hybrid's gaps of these glasses can miss those of real films by about 2 eV either way. Silica's is 9.9 eV against a measured 8.9 (Afanas'ev and Stesmans, 2000), and MgO's barriers on GaN are 2.3 eV for holes and 0.1 for electrons, against a measured 1.2 and 2.8 (Supardan and colleagues, 2019)."], "quench_ps": 13.8, "partly_crystallised": false, "density_g_cm3": 2.363, "optical_permittivity_zz": 2.416, "gap_ev": {"r2scan": 3.879, "hse06": 4.814, "dielectric_dependent_pbe0": 7.065, "dielectric_dependent_pbe0_with_vibrations": 7.263}, "cations": {"Si": {"anions_around": 3.977, "median_bond_angstrom": 1.627}}, "largest_force_left_ev_angstrom": 0.04, "structure_from_learned_potential": {"lattice_angstrom": [[11.91, 0.0, 0.0], [0.0, 11.91, 0.0], [0.0, 0.0, 11.91]], "sites_fractional": [["O", 0.3085, 0.8229, 0.4632], ["O", 0.1714, 0.1003, 0.7258], ["O", 0.9185, 0.6353, 0.6735], ["Si", 0.3193, 0.5921, 0.6895], ["O", 0.3861, 0.1186, 0.7635], ["Si", 0.7174, 0.1836, 0.5129], ["Si", 0.824, 0.568, 0.9887], ["O", 0.5074, 0.3411, 0.6659], ["O", 0.0997, 0.6868, 0.2207], ["N", 0.4522, 0.3274, 0.895], ["Si", 0.4446, 0.8194, 0.4314], ["Si", 0.1985, 0.142, 0.0562], ["O", 0.5998, 0.175, 0.787], ["Si", 0.9552, 0.4451, 0.4371], ["O", 0.9189, 0.0207, 0.2803], ["O", 0.7083, 0.1034, 0.229], ["Si", 0.3985, 0.6824, 0.9815], ["O", 0.3228, 0.5072, 0.7938], ["Si", 0.8916, 0.9487, 0.8097], ["O", 0.4856, 0.9473, 0.4433], ["O", 0.7098, 0.3201, 0.5167], ["Si", 0.7902, 0.0442, 0.3231], ["Si", 0.3359, 0.2404, 0.4494], ["O", 0.529, 0.0151, 0.6441], ["Si", 0.0732, 0.9292, 0.9687], ["O", 0.8116, 0.2388, 0.8297], ["Si", 0.4997, 0.05, 0.7719], ["O", 0.6019, 0.3969, 0.0523], ["N", 0.4759, 0.7768, 0.2981], ["O", 0.5958, 0.1383, 0.4773], ["O", 0.7587, 0.1463, 0.6361], ["O", 0.9021, 0.7911, 0.2068], ["Si", 0.5443, 0.8407, 0.1903], ["N", 0.5441, 0.5524, 0.2183], ["O", 0.2814, 0.7397, 0.9438], ["O", 0.2862, 0.7181, 0.7327], ["O", 0.677, 0.0362, 0.0262], ["Si", 0.7839, 0.8372, 0.2529], ["O", 0.8916, 0.8183, 0.7727], ["O", 0.2015, 0.2418, 0.4726], ["N", 0.3803, 0.3495, 0.1212], ["O", 0.9313, 0.5033, 0.3181], ["Si", 0.2015, 0.7627, 0.8332], ["Si", 0.1179, 0.9767, 0.7268], ["Si", 0.8264, 0.5441, 0.6444], ["Si", 0.4636, 0.4278, 0.5677], ["O", 0.6565, 0.3877, 0.8154], ["Si", 0.4559, 0.6543, 0.2186], ["O", 0.2663, 0.2976, 0.7595], ["O", 0.172, 0.9014, 0.6273], ["O", 0.8365, 0.482, 0.5086], ["O", 0.133, 0.3288, 0.2872], ["Si", 0.0975, 0.3573, 0.1598], ["O", 0.1148, 0.0345, 0.0385], ["Si", 0.0384, 0.7979, 0.1749], ["Si", 0.2648, 0.1662, 0.7971], ["Si", 0.1484, 0.5932, 0.4949], ["N", 0.5258, 0.9635, 0.8711], ["N", 0.4428, 0.5604, 0.6255], ["O", 0.0933, 0.9315, 0.4342], ["O", 0.8788, 0.6423, 0.8913], ["O", 0.8306, 0.4373, 0.9436], ["O", 0.8052, 0.1378, 0.4226], ["Si", 0.6069, 0.7121, 0.9862], ["Si", 0.0978, 0.2477, 0.3874], ["O", 0.5059, 0.677, 0.895], ["O", 0.2401, 0.4016, 0.9542], ["O", 0.0842, 0.124, 0.34], ["N", 0.1783, 0.4809, 0.1481], ["O", 0.8464, 0.4359, 0.7236], ["O", 0.6807, 0.8209, 0.9486], ["Si", 0.5484, 0.3112, 0.7918], ["O", 0.9035, 0.5746, 0.1001], ["N", 0.7599, 0.0071, 0.8189], ["N", 0.2872, 0.1224, 0.1584], ["Si", 0.7898, 0.3737, 0.8324], ["Si", 0.6913, 0.4527, 0.5156], ["O", 0.3692, 0.3613, 0.503], ["O", 0.9821, 0.0025, 0.7211], ["Si", 0.6379, 0.5036, 0.1312], ["N", 0.6897, 0.5689, 0.6128], ["O", 0.0836, 0.6903, 0.8154], ["N", 0.5617, 0.4857, 0.4731], ["O", 0.1946, 0.5591, 0.3726], ["O", 0.3198, 0.6421, 0.2204], ["Si", 0.5563, 0.6118, 0.5569], ["Si", 0.177, 0.848, 0.5022], ["O", 0.5335, 0.9731, 0.1795], ["Si", 0.9496, 0.6986, 0.7918], ["Si", 0.8848, 0.4754, 0.1922], ["Si", 0.6553, 0.9547, 0.9167], ["Si", 0.3833, 0.2156, 0.188], ["O", 0.1202, 0.2553, 0.0758], ["O", 0.3887, 0.2357, 0.3252], ["N", 0.1505, 0.8987, 0.8465], ["Si", 0.4947, 0.3152, 0.0414], ["Si", 0.2945, 0.45, 0.0693], ["O", 0.0382, 0.5165, 0.5128], ["N", 0.5169, 0.1912, 0.1168], ["Si", 0.1952, 0.5911, 0.24], ["N", 0.4912, 0.7445, 0.0865], ["N", 0.6898, 0.602, 0.0273], ["O", 0.2487, 0.158, 0.929], ["O", 0.0616, 0.8129, 0.0415], ["O", 0.2263, 0.5569, 0.5978], ["Si", 0.4958, 0.0575, 0.52], ["Si", 0.0465, 0.9965, 0.3223], ["O", 0.7513, 0.4555, 0.1983], ["O", 0.3704, 0.5579, 0.0275], ["O", 0.9853, 0.3129, 0.4398], ["Si", 0.3215, 0.3831, 0.8494], ["O", 0.0927, 0.9095, 0.229], ["O", 0.9446, 0.9584, 0.9336], ["Si", 0.6085, 0.0819, 0.136], ["Si", 0.7398, 0.1391, 0.7691], ["O", 0.3828, 0.1324, 0.5183], ["O", 0.6786, 0.799, 0.1776], ["O", 0.118, 0.725, 0.5022], ["O", 0.9621, 0.3724, 0.1527], ["O", 0.5234, 0.7356, 0.5126], ["N", 0.7481, 0.9138, 0.3583]]}, "structure_after_r2scan": {"lattice_angstrom": [[11.879, 0.464, -0.081], [0.464, 11.774, -0.118], [-0.081, -0.118, 12.2]], "sites_fractional": [["O", 0.3175, 0.8361, 0.4678], ["O", 0.1513, 0.1009, 0.7433], ["O", 0.9181, 0.624, 0.6916], ["Si", 0.3098, 0.5904, 0.6815], ["O", 0.3725, 0.1102, 0.7481], ["Si", 0.7242, 0.1748, 0.525], ["Si", 0.8208, 0.5544, 0.9928], ["O", 0.5001, 0.344, 0.6642], ["O", 0.0969, 0.6942, 0.2205], ["N", 0.446, 0.325, 0.8887], ["Si", 0.4513, 0.8224, 0.4308], ["Si", 0.2084, 0.143, 0.0535], ["O", 0.5944, 0.1747, 0.7784], ["Si", 0.9491, 0.4627, 0.4347], ["O", 0.9227, 0.0285, 0.285], ["O", 0.7077, 0.1036, 0.2313], ["Si", 0.3959, 0.6837, 0.9873], ["O", 0.3178, 0.4969, 0.7751], ["Si", 0.8908, 0.9454, 0.8187], ["O", 0.5004, 0.9452, 0.4427], ["O", 0.7193, 0.312, 0.5449], ["Si", 0.7931, 0.0455, 0.3253], ["Si", 0.3464, 0.2431, 0.4379], ["O", 0.5341, 0.0089, 0.6442], ["Si", 0.075, 0.9385, 0.969], ["O", 0.8055, 0.2271, 0.8279], ["Si", 0.4952, 0.0494, 0.7667], ["O", 0.5948, 0.3887, 0.0425], ["N", 0.4761, 0.7776, 0.2984], ["O", 0.6033, 0.1356, 0.4883], ["O", 0.7644, 0.1228, 0.6412], ["O", 0.9033, 0.8046, 0.189], ["Si", 0.5436, 0.8378, 0.1944], ["N", 0.5453, 0.545, 0.2157], ["O", 0.2764, 0.7418, 0.9476], ["O", 0.2755, 0.715, 0.7362], ["O", 0.6819, 0.0189, 0.0333], ["Si", 0.7852, 0.8366, 0.2474], ["O", 0.8944, 0.81, 0.801], ["O", 0.212, 0.2431, 0.4604], ["N", 0.3758, 0.3477, 0.1109], ["O", 0.8934, 0.5133, 0.3235], ["Si", 0.1947, 0.7564, 0.8391], ["Si", 0.1082, 0.9751, 0.7299], ["Si", 0.8251, 0.539, 0.6602], ["Si", 0.4645, 0.429, 0.5618], ["O", 0.6496, 0.3875, 0.8138], ["Si", 0.4559, 0.6543, 0.2193], ["O", 0.2466, 0.2947, 0.7672], ["O", 0.1692, 0.9089, 0.6267], ["O", 0.8409, 0.4752, 0.5247], ["O", 0.1585, 0.3346, 0.2801], ["Si", 0.1095, 0.3646, 0.1593], ["O", 0.1233, 0.0407, 0.0358], ["Si", 0.0405, 0.8098, 0.1699], ["Si", 0.2549, 0.1616, 0.8001], ["Si", 0.1454, 0.6072, 0.4835], ["N", 0.5239, 0.9745, 0.8725], ["N", 0.4346, 0.5659, 0.6166], ["O", 0.108, 0.9577, 0.4315], ["O", 0.8802, 0.6249, 0.9018], ["O", 0.8281, 0.4217, 0.9463], ["O", 0.8066, 0.1369, 0.4272], ["Si", 0.6016, 0.7079, 0.9875], ["Si", 0.111, 0.2591, 0.3733], ["O", 0.4993, 0.6773, 0.8998], ["O", 0.2347, 0.4215, 0.9464], ["O", 0.0864, 0.1398, 0.3192], ["N", 0.1783, 0.4902, 0.1445], ["O", 0.8434, 0.4269, 0.734], ["O", 0.6731, 0.8115, 0.9496], ["Si", 0.5429, 0.3151, 0.7878], ["O", 0.8943, 0.5655, 0.1057], ["N", 0.7533, 0.9986, 0.8244], ["N", 0.2952, 0.1217, 0.1562], ["Si", 0.7842, 0.3648, 0.8346], ["Si", 0.6977, 0.4459, 0.5325], ["O", 0.3759, 0.3655, 0.4908], ["O", 0.9697, 0.9911, 0.7219], ["Si", 0.6336, 0.4914, 0.1235], ["N", 0.6875, 0.5669, 0.6251], ["O", 0.0859, 0.6766, 0.8317], ["N", 0.5695, 0.4818, 0.4812], ["O", 0.1981, 0.5621, 0.3678], ["O", 0.3197, 0.6469, 0.2224], ["Si", 0.5545, 0.6102, 0.563], ["Si", 0.1838, 0.8638, 0.5008], ["O", 0.5384, 0.9722, 0.1837], ["Si", 0.9506, 0.6838, 0.8105], ["Si", 0.8761, 0.4699, 0.1966], ["Si", 0.6527, 0.9499, 0.9193], ["Si", 0.3865, 0.215, 0.1816], ["O", 0.1312, 0.2668, 0.0677], ["O", 0.399, 0.2354, 0.3167], ["N", 0.142, 0.8955, 0.8456], ["Si", 0.4912, 0.3087, 0.0336], ["Si", 0.2916, 0.4569, 0.0623], ["O", 0.026, 0.5515, 0.4915], ["N", 0.5188, 0.1868, 0.1103], ["Si", 0.198, 0.5965, 0.2393], ["N", 0.4879, 0.7447, 0.0905], ["N", 0.6832, 0.591, 0.0257], ["O", 0.2606, 0.1509, 0.9297], ["O", 0.0654, 0.8235, 0.0409], ["O", 0.2155, 0.5632, 0.5897], ["Si", 0.5066, 0.0547, 0.5219], ["Si", 0.0541, 0.0106, 0.318], ["O", 0.7505, 0.4333, 0.1813], ["O", 0.3711, 0.5595, 0.0294], ["O", 0.0004, 0.3327, 0.4275], ["Si", 0.3114, 0.3826, 0.844], ["O", 0.098, 0.9148, 0.2286], ["O", 0.9461, 0.9793, 0.9351], ["Si", 0.6126, 0.0752, 0.1379], ["Si", 0.7345, 0.129, 0.7693], ["O", 0.3928, 0.1363, 0.5116], ["O", 0.6795, 0.7871, 0.1841], ["O", 0.1259, 0.7439, 0.4873], ["O", 0.9736, 0.372, 0.1735], ["O", 0.5287, 0.7341, 0.5116], ["N", 0.756, 0.915, 0.3534]]}, "run_times": ["r²SCAN and HSE06 on the channel's crystal in our DFT code (4 atoms): 11 s on 16 vCPUs (Intel Xeon).", "melt, quench and vibrations of the glass with PET-MAD, 6 runs (121 atoms): 1,526 to 1,768 s each on 4 vCPUs (Intel Xeon).", "r²SCAN relaxation of the glass in our DFT code, 6 runs (121 atoms): 119 to 493 s each on 16 vCPUs (AMD EPYC, Intel Xeon).", "levels of the glass in our DFT code, once with HSE06 and twice with dielectric-dependent PBE0, 6 runs (121 atoms): 172 to 542 s each on 16 vCPUs (AMD EPYC, Intel Xeon).", "melt and quench of the insulator on the channel with PET-MAD, 10 runs (303 atoms): 851 to 1,720 s each on 16 vCPUs (AMD EPYC, Intel Xeon).", "r²SCAN relaxation of the stack in our DFT code, 10 runs (393 atoms): 358 to 1,155 s each on 16 vCPUs (AMD EPYC, Intel Xeon)."]}